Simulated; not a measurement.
{"film": "amorphous InGaZnO₄ (cooled at 3 K/ps)", "defect": "one added H", "method": "Plane-wave PAW DFT in VASP 6.6.1, with the potentials In_d, Ga_d_GW, Zn, O and H, at 450 eV, in a periodic amorphous cell of about 72 metal atoms, made self-consistent at the one k-point (¼, ¼, ¼). Each run begins with a rough one in PBEsol, which in a charged cell gives a BRMIX warning, as it starts from neutral atoms. Every run is a single point at a structure that r²SCAN relaxed in our DFT code, in a cell that a learned potential had quenched. A defect's structure is a minimum from a search about one site. It needn't be the lowest there, nor its charge the stable one. The cell has one defect for about 100 O, and a uniform background cancels any charge. Its O are matched to the perfect film's by the least movement, which also names any vacant site, and a distance from the defect is from the nearest of that site and its H. r²SCAN and LAK are meta-GGAs, and HSE06 is a screened hybrid. A shift is a core electron's binding energy, as XPS sees it, less its element's mean in the perfect cell. An initial-state shift has no hole, and is that of the depth of r²SCAN's 1s level, for the metals too. A shift with the hole comes from the cost in total energy of taking an electron from one atom's O 1s, In 3d, Ga 2p or Zn 2p shell and out of the cell, while the valence electrons relax, without spin, and the atoms and the other core electrons are held. That cost less the 1s level's depth is set against its mean over eight O, or two atoms of that metal, drawn at random from the perfect cell, and the difference is added to the initial-state shift. A defect's cell is aligned with the perfect one on the levels of the half of the atoms that lie furthest from the defect. The atoms described are any hydroxyl's O, the nearest metal to any H on metal and, where electrons are trapped, the nearby metal or pair of metals whose spheres gain most s electrons in r²SCAN. Beside an H, those must also match the metals that hold the electrons in our DFT code. If that leaves no O or no metal, the most changed one is added, which is that within 4 Å whose 1s level the defect moves most, up or down. In, Ga and Zn count as bonded to O within 2.65, 2.35 and 2.5 Å, and to H within 2.45, 2.2 and 2.25, and H to O within 1.3.", "film's_making": "The film is modelled by 8 cubic, periodic and stoichiometric cells of 168 atoms, with no surface and no hydrogen of their own. A learned potential cooled each from a melt, at 3 K/ps from 1,900 to 700 K, at no pressure. r²SCAN relaxed the cells to zero pressure, though a cube keeps a shear stress of about 1 GPa, and aged them: it put a vacancy (neutral, and +2) or a proton at each O, or a hydride beside each metal atom, relaxed, undid that and relaxed again, and kept any form that was over 0.04 eV lower with no O–O or metal–metal bond. A wider search can still find lower ones. A sputtered or ALD film isn't made so, and its structure may differ.", "known_errors": "An initial-state shift can have the wrong sign beside a defect: in our first 450 or so defects, r²SCAN's hole added 0.4 to 1.0 eV at a hydroxyl, and took 0.3 to 1.0 eV from a metal with trapped electrons, 0.2 ± 0.1 from a hydride's metal and 0.1 ± 0.2 from an O beside a vacancy. Beside a charged defect that was alone, with no free carriers, the shifts would be roughly 0.2 eV higher for each positive charge and lower for each negative one, which can be 100% of them, and that isn't added. The few drawn atoms leave the zero of the shifts with a hole unsure by about 0.04 eV, or 8% of a shift of 0.5 eV. In five defects' cells, a cutoff of 600 eV or four k-points moved r²SCAN's shifts by at most 0.01 eV, or 2% of their mean size. Between gases, such shifts were within about 5% of those of PySCF with all electrons, though each metal had only two or three gases. No larger cell was tried, and no second code has repeated a film.", "lab_check": "Against hydroxyls' measured O 1s shifts in eight crystalline hydroxides and oxyhydroxides, r²SCAN's were 14% (0.16 eV) off on average, mostly too small, which passes our bar of 25%. LAK's and HSE06's were 12% off. In amorphous InGaZnO₄, ZnGa₂O₄ and ZnAl₂O₄, seven separations of O 1s from a metal's line, less the same in that metal's own oxide, were 92% (0.23 eV) off in r²SCAN, which misses that bar, though the sources themselves scatter by 0.1 to 0.3 eV. The shifts of metal–metal bonds in GaSe and InSe had the right sign and were 33% too small, but are too few for a test. No shift at a vacancy or a hydride was checked.", "series": "XPS shifts: added H atoms in amorphous InGaZnO₄ (cooled at 3 K/ps)", "cell": {"name": "cell 3, site 85", "atoms_with_no_defect": "In24 Ga24 Zn24 O96", "side_Å": 12.85, "film's_density_g/cm³": 5.88}, "charge": "+1", "hydrogen_is": "a hydroxyl", "atoms_within_4_Å_of_the_defect_or_described_below,_by_their_numbers_in_this_cell,_xyz_in_Å": "H 168: 0.00 0.00 0.00; O 130: 0.63 0.53 0.54; O 103: -1.07 -0.90 -1.33; In 13: 0.26 2.57 0.02; Zn 59: -0.04 -2.48 -0.81; In 19: 2.33 -0.62 1.01; Ga 41: -1.04 0.53 -2.44; O 95: -1.15 2.05 -1.41; Zn 50: -2.56 -1.36 -0.07; O 85: -1.27 -2.59 0.72; O 118: 1.75 -2.51 0.07; O 160: -1.63 2.28 1.34; O 162: 3.31 -0.37 -0.81; Zn 70: -2.25 0.90 2.57; O 87: 0.42 0.75 -3.55; O 139: -3.03 -0.72 1.95; Zn 52: -2.84 2.32 -0.32; O 136: 1.71 -1.32 2.98; O 164: -3.77 0.41 -0.23; O 128: 1.19 3.07 1.94; O 126: 2.05 2.91 -1.46", "about_this_form": ["The film doesn't go back once this defect is undone, so its changes include a lasting rearrangement."], "atoms": [{"line": "O 1s of atom 130", "is": "a hydroxyl's O", "neighbours_(and_how_many_O_each_metal_has)": "In at 2.11 Å (6 O), In at 2.14 Å (6 O); H at 0.980 Å", "from_the_defect_Å": 0.98, "in_the_perfect_film": "Zn at 1.94 Å (4 O), In at 2.07 Å (6 O), In at 2.10 Å (6 O)", "moved_from_there_Å": 0.16, "initial-state_shift_in_r²SCAN_eV": 0.44, "of_which_the_change_from_the_perfect_film_eV": 0.87, "shift_with_the_hole_eV": {"r²SCAN": 1.05, "LAK": 1.21, "HSE06": 1.06}}, {"line": "Zn 2p of atom 50", "is": "the most changed metal within 4 Å", "neighbours": "O at 1.96, 2.01, 2.07, 2.15 and 2.16 Å; nearest metal Ga at 2.71 Å", "from_the_defect_Å": 2.9, "in_the_perfect_film": "O at 1.93, 2.03, 2.04 and 2.05 Å; nearest metal Zn at 2.76 Å", "moved_from_there_Å": 0.96, "initial-state_shift_in_r²SCAN_eV": -0.29, "of_which_the_change_from_the_perfect_film_eV": -0.57, "shift_with_the_hole_eV": {"r²SCAN": -0.19, "LAK": -0.2, "HSE06": -0.19}}], "other_atoms_within_4_Å": {"columns": "the atom (and its neighbours), its distance from the defect in Å, its initial-state shift in r²SCAN, and the change in that from the perfect film, in eV", "rows": ["O 103 (GaZn2, was GaZn3) 1.93 -0.17 -0.51", "In 13 (6 O) 2.58 0.38 0.13", "Zn 59 (4 O) 2.61 -0.09 -0.02", "In 19 (6 O) 2.61 0.11 0.24", "Ga 41 (4 O) 2.70 -0.07 -0.21", "O 95 (InGaZn) 2.74 -0.35 -0.10", "O 85 (GaZn2, was Ga2Zn2) 2.97 -0.64 -0.79", "O 118 (InGaZn2) 3.06 0.23 0.08", "O 160 (InGaZn2) 3.11 0.14 0.04", "O 162 (In2Zn) 3.43 -0.51 0.05", "Zn 70 (4 O) 3.53 -0.37 -0.06", "O 87 (InGa2) 3.65 0.26 -0.07", "O 139 (Ga2Zn2, was InGa2Zn) 3.67 0.14 0.13", "Zn 52 (5 O) 3.68 -0.24 0.03", "O 136 (InGa2Zn) 3.68 0.27 0.14", "O 164 (InGaZn2, was InGaZn) 3.80 0.21 0.22", "O 128 (In2GaZn) 3.83 0.64 0.08", "O 126 (In4) 3.84 0.77 -0.01"]}, "initial-state_shifts_in_r²SCAN_of_the_cell's_95_O_other_than_a_hydroxyl's": {"mean_change_from_the_perfect_film_of_the_12_within_4_Å_eV": -0.06, "greatest_eV": {"here": 1.03, "at_the_same_sites_in_the_perfect_film": 1.07}, "number_over_+0.8_eV": {"here": 1, "at_the_same_sites_in_the_perfect_film": 1}}, "rough_addition_to_the_shifts_beside_the_defect_if_it_were_alone,_with_no_background_or_free_carriers,_as_a_point_charge_in_the_film's_calculated_static_permittivity_eV": 0.2, "mean_seconds_for_one_hole_on_16_vCPUs,_with_the_last_two_starting_from_r²SCAN's_orbitals": {"the start in PBEsol": 255, "r²SCAN": 372, "LAK": 402, "HSE06": 2448}, "run_times": ["r²SCAN ground state, with core levels and field gradients, in VASP, 2 runs (168 to 169 atoms): 471 to 847 s each on 16 vCPUs (AMD EPYC, Intel Xeon).", "single points with a core hole in r²SCAN, then LAK, then HSE06, in VASP, 2 runs (169 atoms): 3,364 to 3,596 s each on 16 vCPUs (Intel Xeon).", "LAK ground state, with core levels and field gradients, in VASP (169 atoms): 994 s on 16 vCPUs (AMD EPYC).", "HSE06 ground state, with core levels and field gradients, in VASP (169 atoms): 2,979 s on 16 vCPUs (Intel Xeon)."]}